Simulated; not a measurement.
{"formula": "TaRhCu", "space_group": "Ama2", "property": "plasma frequency and Fermi velocity", "method": {"name": "r²SCAN", "program": "The DFT code and BoltzTraP2 26.3.1", "known_error": "In our tests on 28 metals, its plasma frequencies missed the measured ones by 13% in the median and were mostly too high, most of all in the magnets Fe and FeSn, at 1.7 and 2.6 times the measured."}, "notes": ["BoltzTraP2 interpolated the bands from 374 irreducible k-points. The sums over the Fermi surface are at 300 K, without spin–orbit coupling. The plasma frequency is Drude's, unscreened. All electrons are taken to have one mean free path λ, which isn't calculated. Correlations that make electrons heavier are left out."], "values": {"plasma_frequency_eV": 2.69, "rms_fermi_velocity_1e5_m_per_s": 3.16, "resistivity_times_mean_free_path_1e-16_ohm_m2": 26.1, "lowest_plasma_frequency_eV": 2.44, "highest_plasma_frequency_eV": 2.87, "resistivity_times_mean_free_path_along_best_axis_1e-16_ohm_m2": 23.7, "resistivity_times_mean_free_path_along_worst_axis_1e-16_ohm_m2": 30.8}, "structure": {"cell": {"a": 4.612, "b": 4.657, "c": 8.113}, "sites": [["Ta", "4b", 0.25, 0.2246, 0], ["Rh", "4b", 0.25, 0.2134, 0.3396], ["Cu", "4b", 0.25, 0.2195, 0.6712]], "relaxed_in": "r²SCAN", "starting_structure": "a calculated one from the Alexandria database"}, "ground_state": {"method": "r²SCAN", "program": "dft", "energy_above_hull_meV_per_atom": 38, "magnetic_order": "none"}, "notes_on_the_results": {"notes": ["The plasma frequency is 2.87 eV along b, 2.74 along a and 2.44 along c, with a root mean square of 2.69. On their own k-mesh, these sums have 0.40 states per eV and atom at the Fermi level.", "The resistivity times λ is 23.7 × 10⁻¹⁶ Ω m² along b, 24.8 along a and 30.8 along c, with a harmonic mean of 26.1."]}, "run_times": {"this_property": ["r²SCAN single point with band energies, 2 runs (6 atoms, 560 k-points): 33 s (bands at 155 k-points) and 52 s (bands at 320 k-points) on 4 vCPUs (Intel Xeon).", "r²SCAN single point with band energies (6 atoms, 560 k-points, bands at 374 k-points): 27 s on 16 vCPUs (Intel Xeon).", "BoltzTraP2, band interpolation and Boltzmann transport, 2 runs (6 atoms, 4 bands): 3 s (155 irreducible k-points) and 3 s (374 irreducible k-points) on 4 vCPUs (Intel Xeon).", "Together these used 13 vCPU-minutes."]}}